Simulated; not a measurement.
{"formula": "YAlTeO6", "space_group": "P-31c", "property": "point defect", "of": {"defect": "Y vacancy"}, "method": {"name": "r²SCAN supercell at one k-point, searched from several starting structures in PBEsol, corrected for its size, and set against HSE06's band edges", "program": "VASP 6.6.1, with our DFT code for the band edges and the permittivity, and pydefect 0.10.1 for the correction", "known_error": "This sort of defect wasn't checked systematically, but donors' levels deeper than 0.1 eV were 0.4 eV from measured ones on average, and anion vacancies' 0.6 eV, and localised holes were up to 0.8 eV too deep; formation energies were 0.5 eV off for Schottky and Frenkel pairs, nearly all in halides, and a like calculation of neutral oxygen vacancies was 0.8 eV off."}, "notes": ["Charges from +3 to −3 were calculated, in a supercell of 72 atoms whose images lie 9.8 Å apart. There, at one mean-value k-point, away from Γ, VASP relaxed 43 defect structures with PBEsol, and then, with r²SCAN, the best at each charge that the defect held. A relaxation stops, often at its first step in the second functional, once it is predicted to gain under 4 meV more in the first or 8 meV in the second, and that gain is counted. One that runs out of steps may have up to 50 meV left. The size correction (after Kumagai and Oba) uses a static permittivity of 11.0 to 12.0 by axis.", "At a charge of −1 or above, the vacancy's holes can bond the anions around it in many ways. So further starting structures brought those anions together, or moved one towards the empty site. The most promising new structures, if any, were also relaxed in r²SCAN, and count where it finds them clearly lower. A still lower one isn't ruled out.", "The remaining notes are on the crystal's structure and ground state.", "The gap in r²SCAN is typically 20 to 30% too narrow, by our tests."], "caution": "Some of these results are doubtful; see the notes after them.", "values": {"host_band_gap_eV": 5.64, "stable_charges": null, "transition_levels": [{"charges": "-1/-2", "above_valence_band_eV": null, "below_conduction_band_eV": null}, {"charges": "-2/-3", "above_valence_band_eV": 2.43, "below_conduction_band_eV": 3.2, "kind": "hole localised at the defect"}], "formation_energy_with_fermi_level_at_valence_band_top_eV": {"+3": 4.37, "+2": 5.07, "+1": 6.13, "-1": null, "-2": 11.24, "-3": 13.68}, "formation_energy_with_fermi_level_in_mid_gap_eV": 5.22, "growth_for_these_energies": {"favours_the_defect": "most", "chemical_potentials_from_elements_at_0_K_eV": {"Y": -8.84}, "in_equilibrium_with": ["O₂ gas at 1000 K and 1 bar", "solid Al₂TeO₆ (structure by analogy)", "solid Y₂Te₄O₁₁ from the Materials Project"]}, "opposite_growth": {"chemical_potentials_from_elements_at_0_K_eV": {"Y": -7.66}, "in_equilibrium_with": ["solid Y₂TeO₆ from the Materials Project", "solid Y₂Te₄O₁₁ from the Materials Project", "solid Y₃Al₅O₁₂ from the Materials Project"], "adds_to_formation_energy_eV": 1.18}, "unpaired_electrons": {"-2": 1, "-3": 0}, "capture_of_a_carrier": {"charge_before": -2, "captures": "electron", "zero_phonon_line_eV": 3.2, "relaxation_energy_eV": 1.36, "mean_phonon_energy_meV": 69, "huang_rhys_factor": 19.6, "classical_barrier_to_nonradiative_capture_eV": 0.63, "emission_peak_if_radiative_eV": 1.85, "emission_width_at_300_K_eV": 0.77}}, "structure": {"cell": {"a": 5.017, "c": 9.79}, "sites": [["Y", "2b", 0, 0, 0], ["Al", "2c", "1/3", "2/3", 0.25], ["Te", "2d", "2/3", "1/3", 0.25], ["O", "12i", 0.002, 0.3666, 0.1421]], "relaxed_in": "r²SCAN", "starting_structure": "a calculated one from the Alexandria database"}, "ground_state": {"method": "r²SCAN", "program": "our DFT code", "energy_above_hull_meV_per_atom": 0, "magnetic_order": "none"}, "notes_on_the_results": {"notes": ["Aligned by the mean electrostatic potential, HSE06's valence-band top lies 0.85 eV below r²SCAN's, and its conduction-band bottom 0.34 eV above r²SCAN's, whose gap is 4.44 eV with the supercell's settings. These values leave out spin–orbit coupling, which hardly changes the ground state's gap. Unless it is said below, a deep level stays put while those edges move, so its depth changes by that edge's shift.", "The level (−1/−2) isn't given: a further hole may well be held like the one before it, but this method can't show how deeply. At the level (−2/−3) the hole is localised on a single O (one with 1 Al and 1 Te neighbours). Its energy is taken from the orbital that it empties, in the distorted cell with that orbital filled, since r²SCAN would spread it out, and moves with the valence-band top from r²SCAN to HSE06.", "At a charge of −3, its 6 nearest O (at first 2.30 Å away) move about 0.1 Å outwards. At a charge of +1, with two unpaired electrons and 56% of the atoms' spin on one O, one O atom nearby moves 2.6 Å, into the empty site, and then has 1 O at 1.27 Å. At a charge of +2, with one unpaired electron and 86% of the atoms' spin on two O, one O atom nearby moves 2.2 Å, into the empty site, and then has 1 O at 1.21 Å, while one other O atom moves 1.2 Å towards the site. At a charge of +3, one O atom nearby moves 2.4 Å, into the empty site, and then has 1 O at 1.27 Å, while one other O atom moves 1.9 Å towards the site, and 3 atoms have between them formed 2 O–O bonds of 1.27 to 1.56 Å. At a charge of −2 the defect has the localised hole. 83% of its orbital is on one O. The O's bond to Al, of 1.84 Å, lengthens by 0.12 Å, and its bond to Te, of 1.85 Å, lengthens by 0.13 Å.", "At a charge of −2 the defect can capture an electron from the conduction-band bottom, which frees 3.20 eV. The atoms then move, by 2.1 amu^½ Å in mass-weighted distance, and give 1.36 eV to phonons, so the emission peaks at 1.85 eV. Of that relaxation, 0.40 eV is the correction for the cell's size, mostly for the ions' polarisation beyond it. The motion and its forces are only those within the cell. By the forces that set off that motion, the phonons' mean energy is 69 meV, and so the Huang–Rhys factor is 20. That makes the band 0.72 eV wide at half its height in the cold, and 0.77 eV at 300 K. The two states' parabolas cross 0.63 eV up, which is the classical barrier to capture without light. Any error in HSE06's gap passes into these energies. Stiff modes rule the phonons' mean energy, so the Huang–Rhys factor is a lower bound. The electron is taken from its band's edge, though by this method it first traps itself in this crystal, by 1.05 eV, which would lower the zero-phonon line by as much. In our tests in GaN, this method's emission peaks were 0.15 to 0.9 eV too low.", "These further numbers aren't settled. A state at a charge of −1 isn't counted, since this method can't put a further, loosely held hole on the same footing as the trapped first one. If it is counted, then by r²SCAN's own states, at +3, +2, +1, 0, −1, −2 and −3, without the trapped one, the metastable (−1/−2) lies 1.67 eV above the valence-band top, and (+1/−2) lies 1.86 eV above the valence-band top.", "By this method a hole also traps itself in the perfect crystal, by 0.84 eV, so no more than the rest of its depth binds it to the defect. Whether a charge more positive than −1 is stable isn't known, since that turns on an energy that this method can't give.", "These numbers aren't settled, and are only for information. The charges that came out stable are +3, +2, +1, −2 and −3. With the Fermi level at the valence-band top, the formation energy came out at 8.28 eV at a charge of 0 and 10.99 eV or less at −1. A bound isn't a run's energy, but that of the next charge with a weakly bound carrier added. Counted from the valence-band top, the runs put the level (+3/+2) at 0.70 eV, the level (+2/+1) at 1.06 eV and the level (+1/−2) at 1.70 eV.", "O₂ is taken as no richer than at 1000 K and 1 bar, and all else is at 0 K. With the Fermi level less than 1.08 eV below the conduction-band bottom its energy is below zero, so it would form until it had pushed the Fermi level back.", "The size correction reaches 2.5 eV, so the energy at a charge of −3 is less sure. Each charge's spin was chosen at a k-point that splits degenerate levels, and in PBEsol unless another came close there, so a higher one may be the true one. Only the nearest neighbours are listed, so longer bonds may be left out. HSE06 often makes so wide a gap too narrow, by a few tenths of an eV or, in the widest, by over 2 eV, so levels may lie further from one edge or both than is given, and one just inside the true gap may be missed. The edges' error also passes into the formation energies of charged states, and of those with a shallow or localised carrier."]}, "run_times": {"this_property": ["Our DFT code, r²SCAN single point (18 atoms, 48 k-points): 6 s on 4 vCPUs (Intel Xeon 6975P-C).", "Our DFT code, HSE06 single point with band energies (18 atoms, 32 k-points, bands at 1 k-point): 27 s on 16 vCPUs (AMD EPYC).", "Our DFT code, r²SCAN single point with band energies (18 atoms, 108 k-points, bands at 4 k-points): 12 s on 4 vCPUs (Intel Xeon 6975P-C).", "Our DFT code, r²SCAN DFPT Γ-point phonons, permittivity and Born charges with their ground state (18 atoms, 48 k-points, further k-points of its own for the field's response): 51 s on 4 vCPUs (AMD EPYC 9R45).", "pydefect, finite-size charge corrections, 52 runs: 1 to 4 s each on 4 vCPUs, summing to 1.9 min.", "Its runs, timed or not, include those on the perfect crystal, and any on an element, but not those behind its hull of competing phases."]}}